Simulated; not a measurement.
{"formula": "ScTi2Zn6", "space_group": "P6/mmm", "property": "plasma frequency and Fermi velocity", "method": {"name": "r²SCAN", "program": "The DFT code and BoltzTraP2 26.3.1", "known_error": "In our tests on 28 metals, its plasma frequencies missed the measured ones by 13% in the median and were mostly too high, most of all in the magnets Fe and FeSn, at 1.7 and 2.6 times the measured."}, "notes": ["BoltzTraP2 interpolated the bands from 144 irreducible k-points. The sums over the Fermi surface are at 300 K, without spin–orbit coupling. The plasma frequency is Drude's, unscreened. All electrons are taken to have one mean free path λ, which isn't calculated. Correlations that make electrons heavier are left out.", "These are the figures of the magnetic order that is given, and can change much with that order.", "The remaining notes are on the crystal's structure and ground state.", "r²SCAN can give a metal moments that are too large, or that the real one lacks, and can choose the wrong order."], "values": {"plasma_frequency_eV": 3.9, "rms_fermi_velocity_1e5_m_per_s": 4.16, "resistivity_times_mean_free_path_1e-16_ohm_m2": 14.2, "lowest_plasma_frequency_eV": 2.95, "highest_plasma_frequency_eV": 5.3, "resistivity_times_mean_free_path_along_best_axis_1e-16_ohm_m2": 7.66, "resistivity_times_mean_free_path_along_worst_axis_1e-16_ohm_m2": 24.7}, "structure": {"cell": {"a": 7.38, "c": 2.983}, "sites": [["Sc", "1a", 0, 0, 0], ["Ti", "2c", "1/3", "2/3", 0], ["Zn", "6k", 0.3366, 0, 0.5]], "relaxed_in": "r²SCAN", "starting_structure": "a calculated one from the Alexandria database"}, "ground_state": {"method": "r²SCAN", "program": "dft", "energy_above_hull_meV_per_atom": 47, "magnetic_order": "antiferromagnetic"}, "notes_on_the_results": {"notes": ["The plasma frequency is 2.95 eV in the ab plane and 5.30 along c, with a root mean square of 3.90. On their own k-mesh, these sums have 0.52 states per eV and atom at the Fermi level.", "The resistivity times λ is 24.7 × 10⁻¹⁶ Ω m² in the ab plane and 7.66 along c, with a harmonic mean of 14.2."]}, "run_times": {"this_property": ["r²SCAN single point with band energies, 3 runs (9 atoms, 833 k-points, spin-polarised): from 17 s (bands at 72 k-points) to 37 s (bands at 320 k-points) on 16 vCPUs (AMD EPYC), summing to 73 s.", "BoltzTraP2, band interpolation and Boltzmann transport, 2 runs (9 atoms, 14 bands): 8 s (72 irreducible k-points) and 10 s (144 irreducible k-points) on 4 vCPUs (AMD EPYC).", "Together these used 21 vCPU-minutes."]}}